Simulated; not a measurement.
{"formula": "K2U2TiSe6", "space_group": "C2/m", "property": "plasma frequency and Fermi velocity", "method": {"name": "r²SCAN+rVV10", "program": "The DFT code and BoltzTraP2 26.3.1", "known_error": "In our tests on 28 metals, its plasma frequencies missed the measured ones by 13% in the median and were mostly too high, most of all in the magnets Fe and FeSn, at 1.7 and 2.6 times the measured."}, "notes": ["BoltzTraP2 interpolated the bands from 1430 irreducible k-points. The sums over the Fermi surface are at 300 K, without spin–orbit coupling. The plasma frequency is Drude's, unscreened. All electrons are taken to have one mean free path λ, which isn't calculated. Correlations that make electrons heavier are left out.", "In reality an actinide's 5f bands are much changed by spin–orbit coupling and by correlation, which are left out, so these figures are only a rough guide wherever those bands reach the Fermi level.", "These are the figures of the magnetic order that is given, and can change much with that order.", "The remaining notes are on the crystal's structure and ground state.", "A partly filled 5f shell has several states in r²SCAN, and a calculation can end in one that is up to 0.1 eV per atom above the lowest, with another gap and another ranking of the magnetic orders.", "The ground state's moments on uranium are the spins alone, without the orbital moments that spin–orbit coupling brings. The real moments on uranium, and their order, may be quite different, or they may vanish.", "r²SCAN puts the filled 5f levels of uranium too high and the empty ones too low, which can close a gap, and then makes its magnetic order unreliable.", "Without a U, r²SCAN+rVV10 can turn an insulating sulfide or selenide with moments into a metal, as r²SCAN did GaV₄S₈ in our tests, though most such metals had no gap in HSE06 either.", "r²SCAN+rVV10 can give a metal moments that are too large, or that the real one lacks, and can choose the wrong order."], "caution": "Some of these results are doubtful; see the notes after them.", "values": {"plasma_frequency_eV": 1.02, "rms_fermi_velocity_1e5_m_per_s": 2.33, "resistivity_times_mean_free_path_1e-16_ohm_m2": 120, "lowest_plasma_frequency_eV": 0.09, "highest_plasma_frequency_eV": 1.31, "resistivity_times_mean_free_path_along_best_axis_1e-16_ohm_m2": 73.3, "resistivity_times_mean_free_path_along_worst_axis_1e-16_ohm_m2": null, "spin_polarisation_of_current_percent": 100}, "structure": {"cell": {"a": 7.069, "b": 12.091, "c": 8.061, "beta": 107.34}, "sites": [["K", "4g", 0, 0.1706, 0], ["U", "4h", 0, 0.3332, 0.5], ["Ti", "2c", 0, 0, 0.5], ["Se", "4i", 0.2457, 0, 0.3007], ["Se", "8j", 0.228, 0.1576, 0.7016]], "relaxed_in": "r²SCAN+rVV10", "starting_structure": "a calculated one from the Alexandria database"}, "ground_state": {"method": "r²SCAN+rVV10", "program": "dft", "energy_above_hull_meV_per_atom": 33, "magnetic_order": "ferromagnetic", "kind_of_order_is_decided_in_this_method": false}, "notes_on_the_results": {"notes": ["The plasma frequency is 1.31 eV along a, 1.17 along b and 0.09 normal to the ab plane, with a root mean square of 1.02.", "The resistivity times λ is 73.3 × 10⁻¹⁶ Ω m² along a, 88.6 along b and 8500 normal to the ab plane, with a harmonic mean of 120. A product of over 999 isn't given as a value, since it is only rough, and the k-mesh's noise can make it far too low.", "The mean plasma frequency is 1.02 eV for the majority spin and 0.00 eV for the minority spin, which add in squares. In these sums the two spins have 0.22 and 0.00 states per eV and atom. With one relaxation time, the current's spin polarisation is 100%, in favour of the majority spin.", "A plasma frequency under 0.2 eV may be mostly the k-mesh's noise.", "In this method it has few carriers, whose number rests on a slight overlap of the bands, so these figures are only rough.", "The remaining notes are on the crystal's structure and ground state.", "The magnetic order is undecided, since the lowest states are too close to rank with confidence."]}, "run_times": {"this_property": ["r²SCAN+rVV10 single point with band energies, 8 runs (11 atoms, 294 k-points, spin-polarised): from 1.8 min (bands at 320 k-points) to 12 min (bands at 715 k-points) on 16 vCPUs, summing to 41 min.", "BoltzTraP2, band interpolation and Boltzmann transport, 4 runs (11 atoms, 7 bands): from 3 s (77 irreducible k-points) to 13 s (1,430 irreducible k-points) on 4 vCPUs (AMD EPYC), summing to 23 s.", "Together these used 11 vCPU-hours."]}}